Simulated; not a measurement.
{"formula": "Sc5Sn3Si", "space_group": "P6_3/mcm", "property": "surface energy and work function", "of": {"face": "(0 0 0 1)", "termination": "half a plane of Sc2Si, with Sc3Sn3 at 1.51 Å beneath it as cut"}, "method": {"name": "r²SCAN on a slab", "program": "dft", "known_error": "In our r²SCAN tests on four faces of Fe and Ni, work functions were 0.25 to 1.0 eV too low, and Fe's mean surface energy matched measurement; other magnets' are untested."}, "notes": ["The slab was started in the crystal's magnetic order, and no other was tried at the face.", "The surface stress is rough: in our test on one face of a metal, it went from 0.8 to 1.9 N/m with the mesh and the thickness.", "The cut leaves half of one plane on each side, and a face that ends in a whole plane can have very different values.", "The slab is bare and stoichiometric. A learned potential (PET-OMat) chose its cut and starting positions, from which r²SCAN relaxed it. A reconstruction may have been missed, and no other thickness was tried.", "The values leave out spin–orbit coupling."], "caution": "The crystal's structure or ground state is in some doubt; see the notes after the results.", "values": {"surface_energy_J_per_m2": 1.17, "work_function_eV": 3.3, "tensile_surface_stress_averaged_over_directions_N_per_m": 0.5, "outer_atoms_move_out_from_slab_middle_A": {"Sc": -0.13, "Si": -0.37}}, "structure": {"cell": {"a": 8.688, "c": 6.027}, "sites": [["Sc", "4d", "1/3", "2/3", 0], ["Sc", "6g", 0.2516, 0, 0.25], ["Sn", "6g", 0.6063, 0, 0.25], ["Si", "2b", 0, 0, 0]], "relaxed_in": "r²SCAN", "starting_structure": "a guess, made by putting other elements into another crystal's structure, and relaxing or resizing it with learned potentials", "slab": {"atoms": 72, "thickness_A": 12.1, "surface_cell": {"a": 8.69, "b": 15.05, "gamma": 90.0}}}, "ground_state": {"method": "r²SCAN", "program": "dft", "energy_above_hull_meV_per_atom": 0, "magnetic_order": "antiferromagnetic"}, "notes_on_the_results": {"notes": ["The cut breaks 18.4 Sc–Sn (3.07 to 3.26 Å), 12.2 Sc–Sc (3.01 to 3.64 Å) and 4.6 Sc–Si (2.66 Å) bonds per nm², besides 4.6 Sn–Sn (3.53 Å) contacts, for the two new faces together.", "Another cut of this face gives 1.3 J/m², as the mean of its two sides.", "The remaining notes are on the crystal's structure and ground state.", "DFT often gives a metal weak moments that the real one lacks, so this one's may not be real."]}, "run_times": {"this_property": ["The learned potential PET-OMat, first guess at the structure, which DFT may not use (36 atoms): 11 s on 4 vCPUs (AMD EPYC).", "The learned potential PET-OMat, screening and relaxations of candidate slabs, 6 runs: from 8 s (at most 96 atoms) to 2.4 min (at most 96 atoms, 5 faces) on 16 vCPUs, summing to 8.0 min.", "r²SCAN relaxation in a fixed cell, 3 runs (spin-polarised, cell with vacuum): from 3.2 min (36 atoms, 30 k-points, 4 steps) to 10 min (72 atoms, 15 k-points, 5 steps) on 16 vCPUs, summing to 20 min.", "r²SCAN relaxation in a fixed cell, 2 runs (108 atoms, 12 k-points, spin-polarised, cell with vacuum): 13 min (7 steps) and 30 min (6 steps) on 32 vCPUs (Intel Xeon).", "r²SCAN single point, 6 runs (spin-polarised): from 86 s (36 atoms, 315 k-points) to 15 min (72 atoms, 28 k-points, cell with vacuum) on 16 vCPUs, summing to 36 min.", "r²SCAN single point, 2 runs (108 atoms, 24 k-points, spin-polarised, cell with vacuum): 19 min each on 32 vCPUs (Intel Xeon).", "Together these used 60 vCPU-hours.", "These runs were for 5 cuts of its faces together."]}}